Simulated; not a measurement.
{"formula": "Ho2Co3Ga9", "space_group": "Cmcm", "property": "orbital make-up of the electronic states", "method": {"name": "r²SCAN, with Löwdin's projections of the states", "program": "our DFT code", "known_error": "In our tests on 61 crystals, our DFT code and VASP agreed within 0.05 eV on a centre and 1 point on a share nine times in ten, but another choice of orbitals often changes a share by 10 to 60% of itself, and typically moves a centre by 0.1 eV, or by 0.3 for an early metal's d and 0.7 for a metal's p."}, "notes": ["Our DFT code projects the states on free atoms' orbitals, made orthogonal by Löwdin's method, and our own script averages over energy, so counts and shares are approximate.", "A shell's centre is the mean energy of the middle 80% of its filled states, over all its element's atoms, and its marks are the means around their 10% and 90% points. Its count includes its share of the bonds, so a formally empty shell has one too.", "Energies are from the Fermi level, and states are counted down to −12 eV, or −17 for Ho 5d, Ga 4s and Ga 4p. A shell may have gaps between its marks, so its centre is a mean and needn't be a level. Weight in a distant band can pull a mark far out, and the centre too.", "Densities of states are of both spins, and are converged to about 5%, except beside narrow peaks and in dips. Those at the Fermi level are averaged over about 0.1 eV, so beside a steep edge they take in its tail.", "The rest of the states lies in shells that aren't named, such as most elements' outer s, or in no orbital, as between the atoms. Most metals' empty p shells aren't projected on, so their neighbours' counts and shares take in part of that weight.", "The d shell of Ho is wide enough to take in part of the neighbours' states, so its weight in the filled states and at the Fermi level can be too high.", "The remaining notes are on the crystal's structure and ground state.", "Ho is calculated as trivalent, with its 4f electrons held in the core, so their moment and levels are left out. Its PAW file is pslibrary's, regenerated with an added f projector that was set by agreement with VASP."], "values": {"filled_shells": {"Ho 5d": {"electrons_per_atom": 2.4, "centre_eV": -2.83, "lower_mark_eV": -7.2, "upper_mark_eV": -0.5}, "Co 3d": {"electrons_per_atom": 8.0, "centre_eV": -1.46, "lower_mark_eV": -3.1, "upper_mark_eV": -0.6}, "Ga 4s": {"electrons_per_atom": 1.0, "centre_eV": -6.67, "lower_mark_eV": -10.4, "upper_mark_eV": -2.7}, "Ga 4p": {"electrons_per_atom": 2.1, "centre_eV": -3.76, "lower_mark_eV": -8.7, "upper_mark_eV": -0.8}}, "states_at_the_fermi_level_per_eV_per_atom": 0.35, "mean_states_per_eV_per_atom_in_ranges_from_the_fermi_level": {"−1.5 to 0 eV": 0.96, "−0.3 to 0 eV": 0.47, "0 to 0.3 eV": 0.27, "0 to 1.5 eV": 0.3}, "shares_at_the_fermi_level_percent": {"Co 3d": 44, "Ga 4p": 29, "Ho 5d": 19, "Ga 4s": 4, "the rest": 3}, "states_at_the_fermi_level_per_eV_per_atom_of_its_element": {"Ho 5d": 0.46, "Co 3d": 0.73, "Ga 4s": 0.022, "Ga 4p": 0.16}}, "structure": {"cell": {"a": 12.568, "b": 7.28, "c": 9.33}, "sites": [["Ho", "8g", 0.1649, 0.1673, 0.25], ["Co", "4a", 0, 0, 0], ["Co", "8e", 0.329, 0, 0], ["Ga", "4c", 0, 0.8781, 0.25], ["Ga", "8f", 0, 0.335, 0.0594], ["Ga", "8g", 0.1065, 0.5582, 0.25], ["Ga", "16h", 0.1663, 0.1676, 0.5706]], "relaxed_in": "r²SCAN", "starting_structure": "a calculated one from the Materials Project"}, "ground_state": {"method": "r²SCAN", "program": "our DFT code", "energy_above_hull_meV_per_atom": 0, "magnetic_order_without_4f_moments": "none"}, "notes_on_the_results": {"notes": ["Within 1.5 eV of the Fermi level the density of states, per eV and atom and averaged over about 0.1 eV, is highest (1.80) at −1.15 eV. It stays above half of that from −1.73 to −0.73 eV, which reaches beyond those 1.5 eV. Within 1.5 eV of the Fermi level it is lowest (0.072) at +0.75 eV."]}, "run_times": {"this_property": ["Our DFT code, r²SCAN single point with density of states (28 atoms, 144 k-points, 847-point k-mesh for the density of states): 3.3 min on 16 vCPUs (Intel Xeon)."]}}